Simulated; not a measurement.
{"formula": "Sc6Rh5Si", "space_group": "Cmmm", "property": "relaxed structure and formation energy", "method": {"name": "r²SCAN", "program": "dft", "known_error": "On alloys and other crystals with few anions or none in our tests, it missed measured formation enthalpies by 0.05 eV per atom and volumes by 1.5% on average. Its competing phases and elements may have used any of our builds. Put on one zero, their energies agreed within 0.13 meV per atom in nine of ten, but about one magnetic run in fifty ended in another state."}, "notes": ["A learned potential took the relaxation's first steps, and DFT finished it. No distortion of lower symmetry was looked for, except any that an order of spins or orbitals brings, so the crystal may be unstable against one.", "The hull is built from a list of measured and predicted phases of these elements, in the same method. Most of those were relaxed by a learned potential and then loosely by DFT, which in a few left the potential's cell as it was.", "In our tests the cohesive energies of 22 transition metals missed by 0.4 eV per atom on average, and a compound carries its elements' errors in proportion.", "The states at the Fermi level are averaged over about 0.1 eV.", "A label such as Sc1 counts that element's sites, in the structure's order.", "The formation energy is relative to hcp Sc (ferromagnetic in r²SCAN, unlike the real metal; the moments lower that metal by about 40 meV per Sc atom), fcc Rh and diamond Si.", "Our list of phases has no other structure of this formula, so none was compared."], "structure": {"cell": {"a": 4.536, "b": 13.67, "c": 6.5}, "sites": [["Sc", "4k", 0, 0, 0.2453], ["Sc", "8n", 0, 0.3318, 0.2486], ["Rh", "2b", 0.5, 0, 0], ["Rh", "4i", 0, 0.167, 0], ["Rh", "4j", 0, 0.1654, 0.5], ["Si", "2c", 0.5, 0, 0.5]], "relaxed_in": "r²SCAN", "before_relaxation": {"source": "a calculated one from the Alexandria database", "space_group": "Cmmm", "cell": {"a": 4.548, "b": 13.691, "c": 6.571}, "sites": [["Sc", "4k", 0, 0, 0.2459], ["Sc", "8n", 0, 0.3318, 0.249], ["Rh", "2b", 0.5, 0, 0], ["Rh", "4i", 0, 0.1671, 0], ["Rh", "4j", 0, 0.1649, 0.5], ["Si", "2c", 0.5, 0, 0.5]]}}, "values": {"formation_energy_eV_per_atom": -0.967, "energy_above_hull_meV_per_atom": 82, "cohesive_energy_eV_per_atom": 5.64, "band_gap_eV": 0.0, "states_at_fermi_level_per_eV_per_atom": 0.36, "unenhanced_sommerfeld_coefficient_mJ_per_K2_per_mol_of_atoms": 0.84, "density_g_per_cm3": 6.69, "volume_Å3_per_atom": 16.79, "magnetic_order": "none", "dimensions_of_bonding": 3, "is_polar": false, "nearest_neighbours_Å": {"Sc–Rh": 2.77, "Sc–Si": 2.81}, "neighbours": {"Sc1": "6 Rh (2 at 2.77, 2 at 2.78 and 2 at 2.80 Å), 2 Si at 2.81 Å and 6 Sc (1 at 3.19, 4 at 3.23 and 1 at 3.31 Å)", "Sc2": "7 Rh at 2.77 to 2.81 Å, 1 Si at 2.82 Å and 6 Sc (2 at 3.19, 3 at 3.23 and 1 at 3.27 Å)", "Rh1": "8 Sc (4 at 2.77 and 4 at 2.81 Å), 4 Rh at 3.22 Å and 2 Si at 3.25 Å", "Rh2": "8 Sc (2 at 2.77 and 6 at 2.78 Å) and 6 Rh (2 at 3.21, 2 at 3.22 and 2 at 3.25 Å)", "Rh3": "8 Sc at 2.80 Å, 2 Si at 3.20 Å and 4 Rh (2 at 3.24 and 2 at 3.25 Å)", "Si": "8 Sc (4 at 2.81 and 4 at 2.82 Å) and 6 Rh (4 at 3.20 and 2 at 3.25 Å)"}, "lowest_mixture_of_other_formulas": [{"formula": "ScRh", "space_group": "Pm-3m", "share_of_atoms": 0.767, "formation_energy_eV_per_atom": -1.075, "structure_is_from": "the Materials Project"}, {"formula": "Sc5Si3", "space_group": "P6_3/mcm", "share_of_atoms": 0.133, "formation_energy_eV_per_atom": -0.81, "structure_is_from": "the Materials Project"}, {"formula": "ScRhSi", "space_group": "Pnma", "share_of_atoms": 0.1, "formation_energy_eV_per_atom": -1.174, "structure_is_from": "the Materials Project"}], "energy_above_that_mixture_meV_per_atom": 82}, "notes_on_the_results": {"notes": ["No lower state came from starting with parallel or opposed spins."]}, "run_times": {"relaxation_and_ground_state": ["The learned potential PET-MAD, first guess at the structure, which DFT may not use (12 atoms): 13 s on 4 vCPUs (AMD EPYC).", "r²SCAN single point, 9 runs (12 atoms): from 15 s (160 k-points, light settings) to 50 s (160 k-points, spin-polarised, light settings) on 4 vCPUs, summing to 4.8 min.", "r²SCAN single point, 3 runs (24 atoms, spin-polarised, light settings): from 17 s (80 k-points) to 47 s (96 k-points) on 16 vCPUs (AMD EPYC), summing to 86 s.", "r²SCAN relaxation, 2 runs (12 atoms): 13 s (192 k-points, 5 steps) and 23 s (432 k-points, 4 steps) on 16 vCPUs.", "r²SCAN single point with band energies (12 atoms, 216 k-points, bands at 214 k-points): 15 s on 16 vCPUs (AMD EPYC).", "Together these used 57 vCPU-minutes."]}}